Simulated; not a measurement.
{"fragment": "H", "formula": "H", "covered_by": "N*, 4 in the cell, or 3.9 a nm²", "face": "Ir(111)", "about": "Part of a network of reactions for the thermal atomic layer deposition of Ir on itself. The slab was cut from the crystal at rev-vdW-DF2's lattice (a = 3.859 Å), and is 11.1 Å thick, with its lowest 67% of atoms held. In rev-vdW-DF2's tests of this slab with Cl, CO and an adatom, a finer k-mesh than the energies' moved an energy of adsorption by up to 0.02 eV (1.0%), a wider cell (where the site was the same) by 0.05 eV (2.3%), and more held layers by 0.06 eV (2.9%), where the percentages are of those energies' mean size.", "method": "Plane-wave PAW DFT in our DFT code. rev-vdW-DF2 made the structures and vibrations, from starts that learned potentials proposed, and r²SCAN+rVV10, optB88-vdW and RPBE are single points on those structures. optB88-vdW is close kin to rev-vdW-DF2, so their agreement shows little. RPBE has no dispersion, so it binds large fragments too weakly, to the slab and to each other. A star marks what is adsorbed. Energies are electronic, with no zero-point energy unless they say so. PET-MAD ran with D3 dispersion. The slab is Ir96, with its lowest 64 atoms held, in a cell of 1.03 nm² by 25 Å, with a dipole correction. Its k-mesh is 2×2 shifted for structures and 3×3 shifted for energies, which are extrapolated from a Gaussian smearing of 0.2 eV. Each energy had a search for lower electronic states. rev-vdW-DF2's also tested for a magnet, and the other methods have spin only where it found one. In a bond or a structure the slab's atoms are marked (s) and the layer's (l), and z is from the slab's highest atom under the layer alone. Atoms count as bonded within 1.22 times the sum of their covalent radii plus 0.1 Å, and hollows of different stacking aren't told apart. Wavenumbers are with the slab held still, so by the reduced mass the stretch of a bond to one of its atoms is too low, by up to about half where that atom is much the lighter. The layer is held still too, so the stretch of a heavy atom's bond to one of its light atoms can be several times too low. The layer's copies are spectators, and whatever the equation names is added to them. Every structure has that same count, which stay whole on the slab but are arranged anew, and its energy is taken against the layer alone, as its own search arranged it, which needn't be the lowest way. What is added can squeeze the spectators into the rest of a small cell, which can cost more than on a wide face at this coverage. Only a metal atom that is added, bare or in a complex, may bond to spectators, and not if one of its ligands is their like. Any other bond to one counts as another species, and so as another step. Whether such a layer would form, or last at a process's temperature, isn't tested here.", "the_layer_alone_in_rev-vdW-DF2": {"copies_by_their_bonds": {"N to 3 Ir": 4}}, "known_errors": ["Against 9 binding energies of H, O and small molecules on Ru, Rh and Ir, derived from measurements, the mean absolute error was 0.33 eV (29% of the mean size) in rev-vdW-DF2, 0.49 (43%) in r²SCAN+rVV10, 0.33 (29%) in optB88-vdW and 0.29 (25%) in RPBE. In rev-vdW-DF2, all of them were too strong. RPBE's error is mostly that of NH₃ and two alkanes, which it binds too weakly or not at all. In rev-vdW-DF2, 7 differences between them of over 0.2 eV (0.61 on average) were 25% off, and 100% had the right sign. So rev-vdW-DF2 missed our pass mark (0.2 eV and 25%, with differences under 50% off and 85% right in sign). Trends between faces are barely tested. No measured case had a halogen, a precursor or a large ligand, or was on Mo or a compound.", "That check is of clean faces. Among spectators only two values were checked, water's binding among O on Ru and CO's barrier to burning among O on Rh (with 0.44 of a layer, against the measured 0.5), and the mean absolute error was 0.18 eV (20% of the mean size) in rev-vdW-DF2, 0.33 (37%) in r²SCAN+rVV10, 0.18 (21%) in optB88-vdW and 0.27 (30%) in RPBE. These are too few for a pass.", "A lower arrangement may exist. A fragment that is no step's reactant has seldom had such a start.", "Of 161 random states and tops on covered faces, a search twice as long from another seed found one lower by over 0.1 eV for 29 (18%), by 1.12 eV at most, and only a higher one for 25. It found one for 1 of the 2 that had none.", "In 14 random cases with no spin in the narrower cells, VASP's r²SCAN+rVV10 gave the saddles' heights over their two ends within 0.008 eV of this program's on average (1.0% of their mean size), and 0.04 eV at worst."], "search": "The learned potential PET-MAD relaxed 72 starts, and then 32 changes to the lowest. Another learned potential relaxed the lowest again. DFT relaxed 5 of the proposed structures.", "reaction": "0.5 H2(g) → H*", "its_energy_eV": {"covered": {"rev-vdW-DF2": -0.44, "r²SCAN+rVV10": -0.56, "optB88-vdW": -0.41, "RPBE": -0.29, "range": "0.27 eV, 64% of their mean size (0.15 eV without RPBE)", "signs": "agree"}, "clean": {"rev-vdW-DF2": -0.5, "r²SCAN+rVV10": -0.62, "optB88-vdW": -0.47, "RPBE": -0.37}}, "rise_from_the_clean_face_eV": {"rev-vdW-DF2": 0.06, "r²SCAN+rVV10": 0.06, "optB88-vdW": 0.07, "RPBE": 0.09, "range": "0.03 eV, of values near zero (0.01 eV without RPBE)", "signs": "agree"}, "in_rev-vdW-DF2": {"bonded": "H to 1 Ir", "bonded_on_the_clean_face": "H to 1 Ir", "bonds_to_the_slab_Å": {"H1–Ir(s)": [1.6]}, "bader_charge_e": -0.05, "work_function_eV": {"the_layer_alone": 5.93, "with_it": 5.93}, "wavenumbers_cm-1": "465 485 2123", "to_the_nearest_spectators_Å": ["H1–N(l) 3.18", "H1–N(l) 3.19", "H1–N(l) 4.20"], "structure_Å": "H1 0.00 0.00 1.57; Ir(s) -0.07 -0.03 -0.03; N(l) 2.72 -1.57 1.09; N(l) -0.01 3.16 1.09; N(l) -1.38 -3.94 1.10"}, "run_times": ["a search for a fragment's layers with the learned potential PET-MAD (116 atoms): 1,474 s on 16 vCPUs (AMD EPYC).", "anneals by molecular dynamics, and relaxations with a learned potential, and not DFT (100 atoms): 90 s on one shared H100.", "relaxations with a learned potential, and not DFT, 2 runs (100 to 101 atoms): 1 s each on one shared H100.", "rev-vdW-DF2 relaxation of a slab in our DFT code, 9 runs (100 to 101 atoms): 60 to 205 s each on 16 vCPUs (AMD EPYC, Intel Xeon).", "rev-vdW-DF2 single point on a slab in our DFT code, with a search for lower electronic states, 4 runs (100 to 101 atoms): 44 to 494 s each on 16 vCPUs (AMD EPYC).", "a search for a fragment's poses with the learned potential PET-MAD (97 atoms): 74 s on 16 vCPUs (Intel Xeon).", "a search for a fragment's poses among spectators with the learned potential PET-MAD (101 atoms): 129 s on 16 vCPUs (Intel Xeon).", "r²SCAN+rVV10 single point on a slab in our DFT code, with a search for lower electronic states, 2 runs (100 to 101 atoms): 248 to 316 s each on 16 vCPUs (AMD EPYC).", "optB88-vdW single point on a slab in our DFT code, with a search for lower electronic states, 2 runs (100 to 101 atoms): 75 to 147 s each on 16 vCPUs (AMD EPYC).", "RPBE single point on a slab in our DFT code, with a search for lower electronic states, 2 runs (100 to 101 atoms): 66 to 89 s each on 16 vCPUs (AMD EPYC).", "rev-vdW-DF2 force constants of an adsorbate by finite differences in our DFT code (101 atoms): 215 s on 16 vCPUs (Intel Xeon)."]}